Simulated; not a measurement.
{"formula": "Na6CaBr8", "space_group": "Fm-3m", "property": "effective masses", "method": {"name": "r²SCAN+rVV10 without spin–orbit coupling or phonons, as the bare bands' conductivity masses, averaged over each edge's carriers at 300 K", "program": "The DFT code and BoltzTraP2 26.3.1", "known_error": "In our tests against HSE06 with spin–orbit coupling, r²SCAN's mean masses were 8% off for the electrons of 12 semiconductors and 13% off for the holes of nine, which were mostly too light."}, "notes": ["The distance to the next band is the least at one k-point, among the states within 0.1 eV of the edge.", "Spin–orbit coupling splits a degenerate valence top, and in our tests on nine cubic crystals made the holes' density-of-states mass 1.8 times lighter.", "The remaining notes are on the crystal's structure and ground state.", "The gap of a halide in r²SCAN+rVV10 is typically 25 to 35% too narrow, by our tests."], "structure": {"cell": {"a": 11.808}, "sites": [["Na", "24d", 0, 0.25, 0.25], ["Ca", "4a", 0, 0, 0], ["Br", "8c", 0.25, 0.25, 0.25], ["Br", "24e", 0.2441, 0, 0]], "relaxed_in": "r²SCAN+rVV10", "starting_structure": "a calculated one from the Alexandria database"}, "values": {"electron_mass_mₑ": 0.34, "electron_density_of_states_mass_mₑ": 0.33, "effective_density_of_conduction_states_at_300_K_per_cm3": 4.9e+18, "conduction_bottom_at": "Γ", "distance_to_the_next_conduction_band_eV": 0.95, "hole_mass_mₑ": 2.6, "hole_density_of_states_mass_mₑ": 6.3, "effective_density_of_valence_states_at_300_K_per_cm3": 4e+20, "valence_top_at": "Γ", "distance_to_the_next_valence_band_eV": 0.0}, "ground_state": {"method": "r²SCAN+rVV10", "program": "dft", "energy_above_hull_meV_per_atom": 1, "magnetic_order": "none"}, "notes_on_the_results": {"notes": ["Three bands meet at the valence top, to within 5 meV."]}, "run_times": {"this_property": ["r²SCAN+rVV10 single point with band energies, 2 runs (15 atoms, 3×3×3 k-mesh): 10 s (bands at 10 k-points) and 11 s (bands at 14 k-points) on 4 vCPUs (AMD EPYC).", "r²SCAN+rVV10 single point with band energies, 4 runs (15 atoms, 3×3×3 k-mesh): from 10 s (bands at 57 k-points) to 20 s (bands at 320 k-points) on 16 vCPUs (AMD EPYC), summing to 59 s.", "BoltzTraP2, band interpolation and Boltzmann transport (15 atoms, 10 bands, 162 irreducible k-points): 7 s on 4 vCPUs (AMD EPYC).", "Together these used 18 vCPU-minutes."]}}